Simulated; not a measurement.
{"material": "amorphous Zr₀.₇P₀.₃O₁.₈₄N₀.₂ on 4H-SiC", "family": "amorphous insulators on GaN and silicon carbide", "design": {"channel": "4H-SiC", "host": "Zr", "guest": "P", "share": 0.3, "nitrogen": 0.1}, "what": "one periodic stack of amorphous Zr₀.₇P₀.₃O₁.₈₄N₀.₂ and 4H-SiC(0001), with two interfaces", "formula": "Zr23C120H24N8O71P10Si120", "method": "Quenched from the melt with the learned potential PET-MAD, and partly relaxed in r²SCAN with the channel's inner planes held. The barriers use this stack's line-up, HSE06 edges for the channel, and dielectric-dependent PBE0 edges for the vibrating glass. The channel is two mirrored halves, whose backs are capped with hydrogen and face each other across a gap.", "check_against_measurements": {"summary": "Barriers for holes were compared with 18 photoemission values from three groups, mostly of simple oxides on GaN. A change of insulator within one group's values was 0.63 eV off, against 1.03 eV for predicting no change, but among the metal oxides alone it was hardly better than predicting no change. Barriers for electrons failed the same check (1.6 eV off, no better than no change), and oxynitrides, the interface's own dipole and the other properties are unchecked.", "properties": {"barrier for holes": {"bar": "missed, with an error in a change of 0.63 eV, where 0.5 was allowed and predicting no change gives 1.03", "least_change_taken_as_resolved": "0.65 eV"}}, "failed": {"barrier for electrons": "an error in a change of 1.63 eV, against a bar of 0.50 and 1.60 for predicting no change"}}, "known_limit": "Against 12 measured cases on GaN and SiC, ten of this method's conduction edges were within about 0.8 eV, as often high as low. MgO's was about 3 eV too low, and that of an oxide of Al and Ti 1.5 eV too high. So a change in the barrier for electrons between insulators was no better than predicting none.", "caveats": ["By our own rule, a cell is partly crystallised if its cations' strongest Bragg peak is over half a perfect crystal's. Glassy ones have 0.15 to 0.4 of it, and some lie between.", "The hybrid's gaps of these glasses can miss those of real films by about 2 eV either way. Silica's is 9.9 eV against a measured 8.9 (Afanas'ev and Stesmans, 2000), and MgO's barriers on GaN are 2.3 eV for holes and 0.1 for electrons, against a measured 1.2 and 2.8 (Supardan and colleagues, 2019)."], "quench_ps": 13.8, "partly_crystallised": false, "strongest_bragg_peak_of_the_cations": 0.314, "barriers_ev": {"electrons": 0.459, "holes": 2.374}, "r2scan_gap_at_one_k_point_ev": 2.085, "largest_force_left_ev_angstrom": 0.026, "structure_from_learned_potential": {"lattice_angstrom": [[9.228, 5.328, 0.0], [-9.228, 5.328, 0.0], [0.0, 0.0, 44.815]], "sites_fractional": [["Si", 0.002, 0.5063, 0.6129], ["Si", 0.1648, 0.8381, 0.6118], ["Si", 0.0054, 0.0146, 0.6131], ["Si", 0.1686, 0.3402, 0.6089], ["Si", 0.3342, 0.6729, 0.6079], ["Si", 0.3337, 0.1664, 0.6118], ["Si", 0.4969, 0.5045, 0.6104], ["Si", 0.6701, 0.8381, 0.612], ["Si", 0.4953, 0.0012, 0.6118], ["Si", 0.6692, 0.3346, 0.6117], ["Si", 0.8338, 0.6745, 0.6142], ["Si", 0.8279, 0.1651, 0.6127], ["C", 0.166, 0.6708, 0.597], ["C", 0.3314, 0.0015, 0.5964], ["C", 0.1704, 0.1737, 0.5973], ["C", 0.334, 0.5047, 0.5951], ["C", 0.5033, 0.8377, 0.5971], ["C", 0.5016, 0.3377, 0.5991], ["C", 0.6664, 0.6688, 0.5986], ["C", 0.8358, 0.0039, 0.5977], ["C", 0.6647, 0.1684, 0.5973], ["C", 0.834, 0.5058, 0.599], ["C", 0.998, 0.8409, 0.5988], ["C", 0.9977, 0.3355, 0.5988], ["Si", 0.1661, 0.6674, 0.5552], ["Si", 0.3329, 0.0, 0.5552], ["Si", 0.1668, 0.1669, 0.5552], ["Si", 0.3336, 0.5006, 0.554], ["Si", 0.501, 0.8346, 0.5551], ["Si", 0.5004, 0.3338, 0.5557], ["Si", 0.667, 0.6671, 0.5557], ["Si", 0.834, 0.0005, 0.5557], ["Si", 0.6662, 0.1669, 0.5555], ["Si", 0.8336, 0.5013, 0.5561], ["Si", 0.9993, 0.835, 0.5562], ["Si", 0.9989, 0.3335, 0.5558], ["C", 0.1667, 0.5, 0.5414], ["C", 0.3333, 0.8333, 0.5414], ["C", 0.1667, 1.0, 0.5414], ["C", 0.3333, 0.3333, 0.5414], ["C", 0.5, 0.6667, 0.5414], ["C", 0.5, 0.1667, 0.5414], ["C", 0.6667, 0.5, 0.5414], ["C", 0.8333, 0.8333, 0.5414], ["C", 0.6667, 1.0, 0.5414], ["C", 0.8333, 0.3333, 0.5414], ["C", 0.0, 0.6667, 0.5414], ["C", 0.0, 0.1667, 0.5414], ["Si", 0.1667, 0.5, 0.4991], ["Si", 0.3333, 0.8333, 0.4991], ["Si", 0.1667, 1.0, 0.4991], ["Si", 0.3333, 0.3333, 0.4991], ["Si", 0.5, 0.6667, 0.4991], ["Si", 0.5, 0.1667, 0.4991], ["Si", 0.6667, 0.5, 0.4991], ["Si", 0.8333, 0.8333, 0.4991], ["Si", 0.6667, 1.0, 0.4991], ["Si", 0.8333, 0.3333, 0.4991], ["Si", 0.0, 0.6667, 0.4991], ["Si", 0.0, 0.1667, 0.4991], ["C", 0.1667, 0.6667, 0.4851], ["C", 0.3333, 0.0, 0.4851], ["C", 0.1667, 0.1667, 0.4851], ["C", 0.3333, 0.5, 0.4851], ["C", 0.5, 0.8333, 0.4851], ["C", 0.5, 0.3333, 0.4851], ["C", 0.6667, 0.6667, 0.4851], ["C", 0.8333, 0.0, 0.4851], ["C", 0.6667, 0.1667, 0.4851], ["C", 0.8333, 0.5, 0.4851], ["C", 0.0, 0.8333, 0.4851], ["C", 0.0, 0.3333, 0.4851], ["Si", 0.1667, 0.6667, 0.4429], ["Si", 0.3333, 0.0, 0.4429], ["Si", 0.1667, 0.1667, 0.4429], ["Si", 0.3333, 0.5, 0.4429], ["Si", 0.5, 0.8333, 0.4429], ["Si", 0.5, 0.3333, 0.4429], ["Si", 0.6667, 0.6667, 0.4429], ["Si", 0.8333, 0.0, 0.4429], ["Si", 0.6667, 0.1667, 0.4429], ["Si", 0.8333, 0.5, 0.4429], ["Si", 0.0, 0.8333, 0.4429], ["Si", 0.0, 0.3333, 0.4429], ["C", 1.0, 0.5, 0.429], ["C", 0.1667, 0.8333, 0.429], ["C", 0.0, 0.0, 0.429], ["C", 0.1667, 0.3333, 0.429], ["C", 0.3333, 0.6667, 0.429], ["C", 0.3333, 0.1667, 0.429], ["C", 0.5, 0.5, 0.429], ["C", 0.6667, 0.8333, 0.429], ["C", 0.5, 1.0, 0.429], ["C", 0.6667, 0.3333, 0.429], ["C", 0.8333, 0.6667, 0.429], ["C", 0.8333, 0.1667, 0.429], ["Si", 1.0, 0.5, 0.3868], ["Si", 0.1667, 0.8333, 0.3868], ["Si", 0.0, 0.0, 0.3868], ["Si", 0.1667, 0.3333, 0.3868], ["Si", 0.3333, 0.6667, 0.3868], ["Si", 0.3333, 0.1667, 0.3868], ["Si", 0.5, 0.5, 0.3868], ["Si", 0.6667, 0.8333, 0.3868], ["Si", 0.5, 1.0, 0.3868], ["Si", 0.6667, 0.3333, 0.3868], ["Si", 0.8333, 0.6667, 0.3868], ["Si", 0.8333, 0.1667, 0.3868], ["C", 0.1667, 0.6667, 0.3727], ["C", 0.3333, 0.0, 0.3727], ["C", 0.1667, 0.1667, 0.3727], ["C", 0.3333, 0.5, 0.3727], ["C", 0.5, 0.8333, 0.3727], ["C", 0.5, 0.3333, 0.3727], ["C", 0.6667, 0.6667, 0.3727], ["C", 0.8333, 0.0, 0.3727], ["C", 0.6667, 0.1667, 0.3727], ["C", 0.8333, 0.5, 0.3727], ["C", 0.0, 0.8333, 0.3727], ["C", 0.0, 0.3333, 0.3727], ["H", 0.1667, 0.6667, 0.3488], ["H", 0.3333, 0.0, 0.3488], ["H", 0.1667, 0.1667, 0.3488], ["H", 0.3333, 0.5, 0.3488], ["H", 0.5, 0.8333, 0.3488], ["H", 0.5, 0.3333, 0.3488], ["H", 0.6667, 0.6667, 0.3488], ["H", 0.8333, 0.0, 0.3488], ["H", 0.6667, 0.1667, 0.3488], ["H", 0.8333, 0.5, 0.3488], ["H", 0.0, 0.8333, 0.3488], ["H", 0.0, 0.3333, 0.3488], ["Si", 0.0011, 0.5013, 0.0006], ["Si", 0.1701, 0.8347, 0.9997], ["Si", 0.002, 0.9987, 0.0003], ["Si", 0.1692, 0.338, 0.9992], ["Si", 0.3323, 0.6691, 0.0029], ["Si", 0.3341, 0.1653, 0.9985], ["Si", 0.501, 0.5028, 0.9972], ["Si", 0.6625, 0.8273, 0.9997], ["Si", 0.5021, 0.9992, 0.0007], ["Si", 0.6653, 0.3303, 0.9986], ["Si", 0.836, 0.6652, 0.998], ["Si", 0.8356, 0.1678, 0.9995], ["C", 0.165, 0.668, 0.0155], ["C", 0.336, 0.0017, 0.0139], ["C", 0.1688, 0.1684, 0.0133], ["C", 0.3363, 0.5014, 0.014], ["C", 0.5022, 0.8342, 0.0149], ["C", 0.5, 0.3348, 0.0119], ["C", 0.6679, 0.6648, 0.013], ["C", 0.8316, 0.9974, 0.0127], ["C", 0.6688, 0.1673, 0.0139], ["C", 0.8313, 0.4974, 0.0131], ["C", 0.0011, 0.8321, 0.0135], ["C", 0.0007, 0.3332, 0.0141], ["Si", 0.1659, 0.667, 0.0567], ["Si", 0.3337, 0.0005, 0.056], ["Si", 0.1675, 0.1672, 0.0557], ["Si", 0.3341, 0.4997, 0.056], ["Si", 0.5009, 0.8338, 0.0566], ["Si", 0.4999, 0.334, 0.0552], ["Si", 0.6667, 0.666, 0.0555], ["Si", 0.8327, 0.9994, 0.0557], ["Si", 0.6674, 0.1673, 0.056], ["Si", 0.8326, 0.4994, 0.0556], ["Si", 0.0001, 0.8328, 0.0558], ["Si", 0.0001, 0.3332, 0.056], ["C", 0.1667, 0.5, 0.0701], ["C", 0.3333, 0.8333, 0.0701], ["C", 0.1667, 1.0, 0.0701], ["C", 0.3333, 0.3333, 0.0701], ["C", 0.5, 0.6667, 0.0701], ["C", 0.5, 0.1667, 0.0701], ["C", 0.6667, 0.5, 0.0701], ["C", 0.8333, 0.8333, 0.0701], ["C", 0.6667, 1.0, 0.0701], ["C", 0.8333, 0.3333, 0.0701], ["C", 0.0, 0.6667, 0.0701], ["C", 0.0, 0.1667, 0.0701], ["Si", 0.1667, 0.5, 0.1124], ["Si", 0.3333, 0.8333, 0.1124], ["Si", 0.1667, 1.0, 0.1124], ["Si", 0.3333, 0.3333, 0.1124], ["Si", 0.5, 0.6667, 0.1124], ["Si", 0.5, 0.1667, 0.1124], ["Si", 0.6667, 0.5, 0.1124], ["Si", 0.8333, 0.8333, 0.1124], ["Si", 0.6667, 1.0, 0.1124], ["Si", 0.8333, 0.3333, 0.1124], ["Si", 0.0, 0.6667, 0.1124], ["Si", 0.0, 0.1667, 0.1124], ["C", 0.1667, 0.6667, 0.1264], ["C", 0.3333, 0.0, 0.1264], ["C", 0.1667, 0.1667, 0.1264], ["C", 0.3333, 0.5, 0.1264], ["C", 0.5, 0.8333, 0.1264], ["C", 0.5, 0.3333, 0.1264], ["C", 0.6667, 0.6667, 0.1264], ["C", 0.8333, 0.0, 0.1264], ["C", 0.6667, 0.1667, 0.1264], ["C", 0.8333, 0.5, 0.1264], ["C", 0.0, 0.8333, 0.1264], ["C", 0.0, 0.3333, 0.1264], ["Si", 0.1667, 0.6667, 0.1686], ["Si", 0.3333, 0.0, 0.1686], ["Si", 0.1667, 0.1667, 0.1686], ["Si", 0.3333, 0.5, 0.1686], ["Si", 0.5, 0.8333, 0.1686], ["Si", 0.5, 0.3333, 0.1686], ["Si", 0.6667, 0.6667, 0.1686], ["Si", 0.8333, 0.0, 0.1686], ["Si", 0.6667, 0.1667, 0.1686], ["Si", 0.8333, 0.5, 0.1686], ["Si", 0.0, 0.8333, 0.1686], ["Si", 0.0, 0.3333, 0.1686], ["C", 1.0, 0.5, 0.1825], ["C", 0.1667, 0.8333, 0.1825], ["C", 0.0, 0.0, 0.1825], ["C", 0.1667, 0.3333, 0.1825], ["C", 0.3333, 0.6667, 0.1825], ["C", 0.3333, 0.1667, 0.1825], ["C", 0.5, 0.5, 0.1825], ["C", 0.6667, 0.8333, 0.1825], ["C", 0.5, 1.0, 0.1825], ["C", 0.6667, 0.3333, 0.1825], ["C", 0.8333, 0.6667, 0.1825], ["C", 0.8333, 0.1667, 0.1825], ["Si", 1.0, 0.5, 0.2247], ["Si", 0.1667, 0.8333, 0.2247], ["Si", 0.0, 0.0, 0.2247], ["Si", 0.1667, 0.3333, 0.2247], ["Si", 0.3333, 0.6667, 0.2247], ["Si", 0.3333, 0.1667, 0.2247], ["Si", 0.5, 0.5, 0.2247], ["Si", 0.6667, 0.8333, 0.2247], ["Si", 0.5, 1.0, 0.2247], ["Si", 0.6667, 0.3333, 0.2247], ["Si", 0.8333, 0.6667, 0.2247], ["Si", 0.8333, 0.1667, 0.2247], ["C", 0.1667, 0.6667, 0.2388], ["C", 0.3333, 0.0, 0.2388], ["C", 0.1667, 0.1667, 0.2388], ["C", 0.3333, 0.5, 0.2388], ["C", 0.5, 0.8333, 0.2388], ["C", 0.5, 0.3333, 0.2388], ["C", 0.6667, 0.6667, 0.2388], ["C", 0.8333, 0.0, 0.2388], ["C", 0.6667, 0.1667, 0.2388], ["C", 0.8333, 0.5, 0.2388], ["C", 0.0, 0.8333, 0.2388], ["C", 0.0, 0.3333, 0.2388], ["H", 0.1667, 0.6667, 0.2627], ["H", 0.3333, 0.0, 0.2627], ["H", 0.1667, 0.1667, 0.2627], ["H", 0.3333, 0.5, 0.2627], ["H", 0.5, 0.8333, 0.2627], ["H", 0.5, 0.3333, 0.2627], ["H", 0.6667, 0.6667, 0.2627], ["H", 0.8333, 0.0, 0.2627], ["H", 0.6667, 0.1667, 0.2627], ["H", 0.8333, 0.5, 0.2627], ["H", 0.0, 0.8333, 0.2627], ["H", 0.0, 0.3333, 0.2627], ["O", 0.3723, 0.6435, 0.7473], ["Zr", 0.6559, 0.1466, 0.9368], ["O", 0.873, 0.0471, 0.909], ["O", 0.0487, 0.4879, 0.7977], ["O", 0.99, 0.537, 0.9054], ["Zr", 0.4362, 0.9967, 0.8662], ["O", 0.629, 0.3957, 0.8305], ["O", 0.1858, 0.8483, 0.9637], ["O", 0.3325, 0.6514, 0.6451], ["Zr", 0.0329, 0.3142, 0.8214], ["O", 0.6436, 0.0987, 0.8504], ["O", 0.5329, 0.6132, 0.8471], ["O", 0.1955, 0.7743, 0.7039], ["O", 0.1959, 0.3742, 0.646], ["P", 0.3155, 0.3496, 0.7928], ["N", 0.4413, 0.6678, 0.9189], ["N", 0.1465, 0.7443, 0.7699], ["P", 0.563, 0.7672, 0.8454], ["Zr", 0.4654, 0.3196, 0.9266], ["O", 0.8106, 0.4714, 0.6935], ["O", 0.5782, 0.3724, 0.7463], ["O", 0.5904, 0.5479, 0.7064], ["Zr", 0.3257, 0.812, 0.7387], ["O", 0.7387, 0.8006, 0.7409], ["P", 0.5088, 0.3937, 0.717], ["O", 0.8464, 0.1538, 0.811], ["O", 0.4125, 0.3427, 0.8823], ["Zr", 0.0348, 0.1608, 0.9365], ["O", 0.584, 0.8168, 0.6996], ["O", 0.5585, 0.9324, 0.7637], ["O", 0.841, 0.6599, 0.9622], ["O", 0.1968, 0.1525, 0.9131], ["Zr", 0.5696, 0.7353, 0.7673], ["O", 0.8269, 0.6459, 0.8722], ["Zr", 0.6289, 0.5045, 0.8669], ["N", 0.506, 0.5136, 0.9573], ["O", 0.0084, 0.0062, 0.964], ["Zr", 0.8125, 0.076, 0.8709], ["O", 0.1666, 0.0519, 0.828], ["O", 0.813, 0.2633, 0.8981], ["N", 0.1519, 0.8343, 0.6493], ["Zr", 0.1971, 0.4062, 0.7279], ["O", 0.806, 0.1436, 0.6481], ["P", 0.9636, 0.3966, 0.8909], ["O", 0.8811, 0.9833, 0.694], ["Zr", 0.2183, 0.1738, 0.865], ["O", 0.6609, 0.4372, 0.9088], ["Zr", 0.639, 0.9961, 0.6756], ["O", 0.4591, 0.491, 0.7865], ["Zr", 0.3121, 0.9921, 0.6751], ["O", 0.0297, 0.0681, 0.6493], ["O", 0.6518, 0.3073, 0.9615], ["N", 0.4439, 0.7875, 0.8643], ["Zr", 0.6182, 0.0567, 0.8042], ["O", 0.6878, 0.6956, 0.9167], ["O", 0.0801, 0.3666, 0.9048], ["P", 0.6902, 0.328, 0.6832], ["O", 0.2702, 0.0201, 0.8758], ["O", 0.5155, 0.0012, 0.9642], ["Zr", 0.2348, 0.971, 0.9271], ["O", 0.4794, 0.1358, 0.9128], ["O", 0.0143, 0.5109, 0.9644], ["O", 0.0812, 0.2334, 0.6989], ["O", 0.4644, 0.9843, 0.7084], ["O", 0.1469, 0.0378, 0.6951], ["Zr", 0.6582, 0.4489, 0.7892], ["Zr", 0.2258, 0.991, 0.7927], ["O", 0.6519, 0.2275, 0.7794], ["O", 0.325, 0.6748, 0.9673], ["O", 0.3497, 0.2289, 0.7876], ["O", 0.3323, 0.1542, 0.6473], ["O", 0.0425, 0.8437, 0.9125], ["O", 0.8353, 0.167, 0.9622], ["O", 0.0064, 0.5221, 0.6489], ["P", 0.5704, 0.6677, 0.9398], ["O", 0.4073, 0.9936, 0.8201], ["P", 0.0396, 0.0821, 0.6847], ["O", 0.7193, 0.8715, 0.8555], ["P", 0.4544, 0.802, 0.9014], ["N", 0.526, 0.2763, 0.697], ["O", 0.3377, 0.162, 0.9614], ["Zr", 0.0071, 0.6722, 0.6776], ["N", 0.4807, 0.9882, 0.6494], ["O", 0.3629, 0.0227, 0.7555], ["O", 0.1875, 0.3371, 0.7734], ["O", 0.0477, 0.9476, 0.77], ["P", 0.3258, 0.5148, 0.6585], ["Zr", 0.5555, 0.1555, 0.738], ["O", 0.7124, 0.2072, 0.6983], ["O", 0.8335, 0.6855, 0.6512], ["Zr", 0.868, 0.655, 0.917], ["Zr", 0.9035, 0.7623, 0.7547], ["O", 0.0713, 0.4969, 0.7425], ["O", 0.5586, 0.8123, 0.8123], ["N", 0.1651, 0.3528, 0.9611], ["O", 0.3071, 0.5243, 0.6913], ["O", 0.3259, 0.8315, 0.9066], ["O", 0.4661, 0.5127, 0.6484], ["O", 0.9793, 0.4049, 0.8567], ["O", 0.9085, 0.7419, 0.7101], ["O", 0.6377, 0.8004, 0.9624], ["Zr", 0.7306, 0.7615, 0.6905], ["Zr", 0.1798, 0.5301, 0.9407], ["O", 0.5923, 0.9589, 0.9048], ["O", 0.2551, 0.3457, 0.8248], ["O", 0.6745, 0.3235, 0.649], ["O", 0.353, 0.3457, 0.7251], ["O", 0.0247, 0.1788, 0.8572], ["P", 0.0431, 0.572, 0.7702], ["O", 0.8816, 0.5437, 0.7683], ["O", 0.7279, 0.6599, 0.7854], ["O", 0.6781, 0.8406, 0.6483]]}, "structure_after_r2scan": {"lattice_angstrom": [[9.228, 5.328, 0.0], [-9.228, 5.328, 0.0], [0.0, 0.0, 44.815]], "sites_fractional": [["Si", 0.0009, 0.5034, 0.6128], ["Si", 0.1639, 0.8353, 0.6117], ["Si", 0.0044, 0.012, 0.613], ["Si", 0.1674, 0.3375, 0.609], ["Si", 0.3332, 0.6701, 0.6082], ["Si", 0.3331, 0.1642, 0.6119], ["Si", 0.4962, 0.502, 0.6103], ["Si", 0.6695, 0.8357, 0.612], ["Si", 0.4953, 0.9993, 0.6117], ["Si", 0.6684, 0.3326, 0.6117], ["Si", 0.8327, 0.6718, 0.614], ["Si", 0.8273, 0.1629, 0.6127], ["C", 0.1656, 0.6685, 0.5971], ["C", 0.3309, 0.9996, 0.5966], ["C", 0.1697, 0.1715, 0.5975], ["C", 0.3332, 0.5025, 0.5952], ["C", 0.5024, 0.8354, 0.5973], ["C", 0.501, 0.3356, 0.5993], ["C", 0.6655, 0.6668, 0.5986], ["C", 0.8352, 0.0019, 0.5978], ["C", 0.6645, 0.1671, 0.5974], ["C", 0.8331, 0.5035, 0.5991], ["C", 0.9975, 0.8389, 0.5989], ["C", 0.9969, 0.3333, 0.5989], ["Si", 0.1662, 0.6671, 0.5552], ["Si", 0.3328, 0.9996, 0.5552], ["Si", 0.1668, 0.1667, 0.5553], ["Si", 0.3335, 0.5003, 0.554], ["Si", 0.5008, 0.8342, 0.5552], ["Si", 0.5004, 0.3335, 0.5558], ["Si", 0.6669, 0.6667, 0.5557], ["Si", 0.8339, 0.0001, 0.5557], ["Si", 0.6661, 0.1665, 0.5555], ["Si", 0.8333, 0.5008, 0.5561], ["Si", 0.9991, 0.8347, 0.5561], ["Si", 0.9987, 0.333, 0.5558], ["C", 0.1667, 0.5, 0.5414], ["C", 0.3333, 0.8333, 0.5414], ["C", 0.1667, 1.0, 0.5414], ["C", 0.3333, 0.3333, 0.5414], ["C", 0.5, 0.6667, 0.5414], ["C", 0.5, 0.1667, 0.5414], ["C", 0.6667, 0.5, 0.5414], ["C", 0.8333, 0.8333, 0.5414], ["C", 0.6667, 1.0, 0.5414], ["C", 0.8333, 0.3333, 0.5414], ["C", 0.0, 0.6667, 0.5414], ["C", 0.0, 0.1667, 0.5414], ["Si", 0.1667, 0.5, 0.4991], ["Si", 0.3333, 0.8333, 0.4991], ["Si", 0.1667, 1.0, 0.4991], ["Si", 0.3333, 0.3333, 0.4991], ["Si", 0.5, 0.6667, 0.4991], ["Si", 0.5, 0.1667, 0.4991], ["Si", 0.6667, 0.5, 0.4991], ["Si", 0.8333, 0.8333, 0.4991], ["Si", 0.6667, 1.0, 0.4991], ["Si", 0.8333, 0.3333, 0.4991], ["Si", 0.0, 0.6667, 0.4991], ["Si", 0.0, 0.1667, 0.4991], ["C", 0.1667, 0.6667, 0.4851], ["C", 0.3333, 0.0, 0.4851], ["C", 0.1667, 0.1667, 0.4851], ["C", 0.3333, 0.5, 0.4851], ["C", 0.5, 0.8333, 0.4851], ["C", 0.5, 0.3333, 0.4851], ["C", 0.6667, 0.6667, 0.4851], ["C", 0.8333, 0.0, 0.4851], ["C", 0.6667, 0.1667, 0.4851], ["C", 0.8333, 0.5, 0.4851], ["C", 0.0, 0.8333, 0.4851], ["C", 0.0, 0.3333, 0.4851], ["Si", 0.1667, 0.6667, 0.4429], ["Si", 0.3333, 0.0, 0.4429], ["Si", 0.1667, 0.1667, 0.4429], ["Si", 0.3333, 0.5, 0.4429], ["Si", 0.5, 0.8333, 0.4429], ["Si", 0.5, 0.3333, 0.4429], ["Si", 0.6667, 0.6667, 0.4429], ["Si", 0.8333, 0.0, 0.4429], ["Si", 0.6667, 0.1667, 0.4429], ["Si", 0.8333, 0.5, 0.4429], ["Si", 0.0, 0.8333, 0.4429], ["Si", 0.0, 0.3333, 0.4429], ["C", 1.0, 0.5, 0.429], ["C", 0.1667, 0.8333, 0.429], ["C", 0.0, 0.0, 0.429], ["C", 0.1667, 0.3333, 0.429], ["C", 0.3333, 0.6667, 0.429], ["C", 0.3333, 0.1667, 0.429], ["C", 0.5, 0.5, 0.429], ["C", 0.6667, 0.8333, 0.429], ["C", 0.5, 1.0, 0.429], ["C", 0.6667, 0.3333, 0.429], ["C", 0.8333, 0.6667, 0.429], ["C", 0.8333, 0.1667, 0.429], ["Si", 1.0, 0.5, 0.3868], ["Si", 0.1667, 0.8333, 0.3868], ["Si", 0.0, 0.0, 0.3868], ["Si", 0.1667, 0.3333, 0.3868], ["Si", 0.3333, 0.6667, 0.3868], ["Si", 0.3333, 0.1667, 0.3868], ["Si", 0.5, 0.5, 0.3868], ["Si", 0.6667, 0.8333, 0.3868], ["Si", 0.5, 1.0, 0.3868], ["Si", 0.6667, 0.3333, 0.3868], ["Si", 0.8333, 0.6667, 0.3868], ["Si", 0.8333, 0.1667, 0.3868], ["C", 0.1667, 0.6667, 0.3727], ["C", 0.3333, 0.0, 0.3727], ["C", 0.1667, 0.1667, 0.3727], ["C", 0.3333, 0.5, 0.3727], ["C", 0.5, 0.8333, 0.3727], ["C", 0.5, 0.3333, 0.3727], ["C", 0.6667, 0.6667, 0.3727], ["C", 0.8333, 0.0, 0.3727], ["C", 0.6667, 0.1667, 0.3727], ["C", 0.8333, 0.5, 0.3727], ["C", 0.0, 0.8333, 0.3727], ["C", 0.0, 0.3333, 0.3727], ["H", 0.1667, 0.6667, 0.3488], ["H", 0.3333, 0.0, 0.3488], ["H", 0.1667, 0.1667, 0.3488], ["H", 0.3333, 0.5, 0.3488], ["H", 0.5, 0.8333, 0.3488], ["H", 0.5, 0.3333, 0.3488], ["H", 0.6667, 0.6667, 0.3488], ["H", 0.8333, 0.0, 0.3488], ["H", 0.6667, 0.1667, 0.3488], ["H", 0.8333, 0.5, 0.3488], ["H", 0.0, 0.8333, 0.3488], ["H", 0.0, 0.3333, 0.3488], ["Si", 0.0004, 0.4994, 0.0007], ["Si", 0.1696, 0.8328, 0.0001], ["Si", 0.0008, 0.9965, 0.0006], ["Si", 0.1678, 0.3352, 0.9995], ["Si", 0.3307, 0.6656, 0.0029], ["Si", 0.3328, 0.1628, 0.9989], ["Si", 0.5005, 0.4999, 0.9979], ["Si", 0.6614, 0.8243, 0.9999], ["Si", 0.5011, 0.996, 0.0011], ["Si", 0.664, 0.3271, 0.9987], ["Si", 0.8356, 0.6633, 0.9983], ["Si", 0.8346, 0.1656, 0.9999], ["C", 0.1644, 0.666, 0.0154], ["C", 0.3356, 0.9997, 0.0141], ["C", 0.1678, 0.1661, 0.0134], ["C", 0.3355, 0.499, 0.0141], ["C", 0.5007, 0.8309, 0.0149], ["C", 0.4992, 0.3321, 0.0121], ["C", 0.6678, 0.663, 0.0132], ["C", 0.8305, 0.9951, 0.0127], ["C", 0.6678, 0.1648, 0.014], ["C", 0.8306, 0.4951, 0.0129], ["C", 0.0005, 0.8304, 0.0136], ["C", 0.9998, 0.3316, 0.0141], ["Si", 0.1657, 0.6667, 0.0567], ["Si", 0.3336, 0.0002, 0.0561], ["Si", 0.1673, 0.1669, 0.0558], ["Si", 0.3339, 0.4992, 0.0561], ["Si", 0.5004, 0.8331, 0.0566], ["Si", 0.4998, 0.3334, 0.0553], ["Si", 0.6667, 0.6657, 0.0557], ["Si", 0.8323, 0.9988, 0.0557], ["Si", 0.6672, 0.1669, 0.0561], ["Si", 0.8324, 0.4988, 0.0556], ["Si", 0.9999, 0.8324, 0.0558], ["Si", 0.9999, 0.333, 0.0561], ["C", 0.1667, 0.5, 0.0701], ["C", 0.3333, 0.8333, 0.0701], ["C", 0.1667, 1.0, 0.0701], ["C", 0.3333, 0.3333, 0.0701], ["C", 0.5, 0.6667, 0.0701], ["C", 0.5, 0.1667, 0.0701], ["C", 0.6667, 0.5, 0.0701], ["C", 0.8333, 0.8333, 0.0701], ["C", 0.6667, 1.0, 0.0701], ["C", 0.8333, 0.3333, 0.0701], ["C", 0.0, 0.6667, 0.0701], ["C", 0.0, 0.1667, 0.0701], ["Si", 0.1667, 0.5, 0.1124], ["Si", 0.3333, 0.8333, 0.1124], ["Si", 0.1667, 1.0, 0.1124], ["Si", 0.3333, 0.3333, 0.1124], ["Si", 0.5, 0.6667, 0.1124], ["Si", 0.5, 0.1667, 0.1124], ["Si", 0.6667, 0.5, 0.1124], ["Si", 0.8333, 0.8333, 0.1124], ["Si", 0.6667, 1.0, 0.1124], ["Si", 0.8333, 0.3333, 0.1124], ["Si", 0.0, 0.6667, 0.1124], ["Si", 0.0, 0.1667, 0.1124], ["C", 0.1667, 0.6667, 0.1264], ["C", 0.3333, 0.0, 0.1264], ["C", 0.1667, 0.1667, 0.1264], ["C", 0.3333, 0.5, 0.1264], ["C", 0.5, 0.8333, 0.1264], ["C", 0.5, 0.3333, 0.1264], ["C", 0.6667, 0.6667, 0.1264], ["C", 0.8333, 0.0, 0.1264], ["C", 0.6667, 0.1667, 0.1264], ["C", 0.8333, 0.5, 0.1264], ["C", 0.0, 0.8333, 0.1264], ["C", 0.0, 0.3333, 0.1264], ["Si", 0.1667, 0.6667, 0.1686], ["Si", 0.3333, 0.0, 0.1686], ["Si", 0.1667, 0.1667, 0.1686], ["Si", 0.3333, 0.5, 0.1686], ["Si", 0.5, 0.8333, 0.1686], ["Si", 0.5, 0.3333, 0.1686], ["Si", 0.6667, 0.6667, 0.1686], ["Si", 0.8333, 0.0, 0.1686], ["Si", 0.6667, 0.1667, 0.1686], ["Si", 0.8333, 0.5, 0.1686], ["Si", 0.0, 0.8333, 0.1686], ["Si", 0.0, 0.3333, 0.1686], ["C", 1.0, 0.5, 0.1825], ["C", 0.1667, 0.8333, 0.1825], ["C", 0.0, 0.0, 0.1825], ["C", 0.1667, 0.3333, 0.1825], ["C", 0.3333, 0.6667, 0.1825], ["C", 0.3333, 0.1667, 0.1825], ["C", 0.5, 0.5, 0.1825], ["C", 0.6667, 0.8333, 0.1825], ["C", 0.5, 1.0, 0.1825], ["C", 0.6667, 0.3333, 0.1825], ["C", 0.8333, 0.6667, 0.1825], ["C", 0.8333, 0.1667, 0.1825], ["Si", 1.0, 0.5, 0.2247], ["Si", 0.1667, 0.8333, 0.2247], ["Si", 0.0, 0.0, 0.2247], ["Si", 0.1667, 0.3333, 0.2247], ["Si", 0.3333, 0.6667, 0.2247], ["Si", 0.3333, 0.1667, 0.2247], ["Si", 0.5, 0.5, 0.2247], ["Si", 0.6667, 0.8333, 0.2247], ["Si", 0.5, 1.0, 0.2247], ["Si", 0.6667, 0.3333, 0.2247], ["Si", 0.8333, 0.6667, 0.2247], ["Si", 0.8333, 0.1667, 0.2247], ["C", 0.1667, 0.6667, 0.2388], ["C", 0.3333, 0.0, 0.2388], ["C", 0.1667, 0.1667, 0.2388], ["C", 0.3333, 0.5, 0.2388], ["C", 0.5, 0.8333, 0.2388], ["C", 0.5, 0.3333, 0.2388], ["C", 0.6667, 0.6667, 0.2388], ["C", 0.8333, 0.0, 0.2388], ["C", 0.6667, 0.1667, 0.2388], ["C", 0.8333, 0.5, 0.2388], ["C", 0.0, 0.8333, 0.2388], ["C", 0.0, 0.3333, 0.2388], ["H", 0.1667, 0.6667, 0.2627], ["H", 0.3333, 0.0, 0.2627], ["H", 0.1667, 0.1667, 0.2627], ["H", 0.3333, 0.5, 0.2627], ["H", 0.5, 0.8333, 0.2627], ["H", 0.5, 0.3333, 0.2627], ["H", 0.6667, 0.6667, 0.2627], ["H", 0.8333, 0.0, 0.2627], ["H", 0.6667, 0.1667, 0.2627], ["H", 0.8333, 0.5, 0.2627], ["H", 0.0, 0.8333, 0.2627], ["H", 0.0, 0.3333, 0.2627], ["O", 0.3682, 0.6275, 0.7471], ["Zr", 0.6546, 0.1362, 0.937], ["O", 0.8624, 0.04, 0.9103], ["O", 0.0485, 0.4765, 0.7983], ["O", 0.9872, 0.5266, 0.9047], ["Zr", 0.4332, 0.9823, 0.8658], ["O", 0.6275, 0.3824, 0.8307], ["O", 0.1864, 0.8457, 0.964], ["O", 0.3309, 0.647, 0.6455], ["Zr", 0.0298, 0.2985, 0.8209], ["O", 0.6411, 0.0838, 0.85], ["O", 0.5293, 0.598, 0.8479], ["O", 0.1915, 0.7633, 0.7042], ["O", 0.1944, 0.37, 0.6462], ["P", 0.3124, 0.3354, 0.7929], ["N", 0.4407, 0.6594, 0.9194], ["N", 0.1499, 0.7327, 0.7704], ["P", 0.5606, 0.7524, 0.846], ["Zr", 0.4717, 0.3148, 0.9283], ["O", 0.8083, 0.4649, 0.6939], ["O", 0.5769, 0.366, 0.7467], ["O", 0.5879, 0.5407, 0.7067], ["Zr", 0.3251, 0.8, 0.738], ["O", 0.7361, 0.7868, 0.7413], ["P", 0.5077, 0.3868, 0.7173], ["O", 0.8423, 0.14, 0.81], ["O", 0.4113, 0.3321, 0.8839], ["Zr", 0.0311, 0.1557, 0.9368], ["O", 0.5855, 0.8123, 0.7004], ["O", 0.5536, 0.9121, 0.7643], ["O", 0.8413, 0.6566, 0.9624], ["O", 0.1843, 0.1363, 0.9126], ["Zr", 0.5657, 0.7185, 0.7676], ["O", 0.8227, 0.6373, 0.8724], ["Zr", 0.6272, 0.491, 0.8673], ["N", 0.5078, 0.5078, 0.958], ["O", 0.0072, 0.0034, 0.9642], ["Zr", 0.8088, 0.0623, 0.8714], ["O", 0.1705, 0.0391, 0.8287], ["O", 0.8091, 0.2539, 0.8974], ["N", 0.1516, 0.8291, 0.6494], ["Zr", 0.1973, 0.3995, 0.7282], ["O", 0.804, 0.139, 0.6482], ["P", 0.96, 0.3858, 0.8903], ["O", 0.8802, 0.9767, 0.6945], ["Zr", 0.2176, 0.164, 0.8658], ["O", 0.6651, 0.4295, 0.9093], ["Zr", 0.6388, 0.9903, 0.6753], ["O", 0.4554, 0.4775, 0.7871], ["Zr", 0.3111, 0.9861, 0.6746], ["O", 0.0281, 0.0627, 0.6496], ["O", 0.6469, 0.2997, 0.9615], ["N", 0.4409, 0.7739, 0.8644], ["Zr", 0.6152, 0.0407, 0.8037], ["O", 0.6868, 0.6869, 0.9171], ["O", 0.0759, 0.3561, 0.9047], ["P", 0.6889, 0.3218, 0.6833], ["O", 0.2733, 0.013, 0.8765], ["O", 0.5153, 0.9952, 0.9646], ["Zr", 0.2336, 0.9656, 0.9275], ["O", 0.4778, 0.1278, 0.9141], ["O", 0.0136, 0.5075, 0.9642], ["O", 0.0805, 0.2265, 0.6991], ["O", 0.4618, 0.9755, 0.7082], ["O", 0.1454, 0.0309, 0.6953], ["Zr", 0.6602, 0.436, 0.7895], ["Zr", 0.2237, 0.9775, 0.7931], ["O", 0.6475, 0.2137, 0.7791], ["O", 0.3204, 0.6654, 0.9672], ["O", 0.3457, 0.2146, 0.7872], ["O", 0.3317, 0.149, 0.6476], ["O", 0.0429, 0.8316, 0.9128], ["O", 0.8344, 0.1649, 0.9625], ["O", 0.0045, 0.5167, 0.6489], ["P", 0.5704, 0.661, 0.9403], ["O", 0.4053, 0.9779, 0.82], ["P", 0.0385, 0.0758, 0.6848], ["O", 0.7156, 0.8564, 0.8569], ["P", 0.4506, 0.7902, 0.9014], ["N", 0.5251, 0.2696, 0.6973], ["O", 0.3354, 0.1592, 0.9616], ["Zr", 0.0052, 0.6662, 0.6772], ["N", 0.4813, 0.985, 0.6495], ["O", 0.3619, 0.0092, 0.7555], ["O", 0.1846, 0.3242, 0.7736], ["O", 0.0416, 0.9312, 0.7718], ["P", 0.3246, 0.51, 0.6585], ["Zr", 0.5508, 0.1471, 0.7377], ["O", 0.7109, 0.2009, 0.6982], ["O", 0.8327, 0.6807, 0.6512], ["Zr", 0.8664, 0.6457, 0.9175], ["Zr", 0.9005, 0.7491, 0.7549], ["O", 0.0679, 0.4838, 0.743], ["O", 0.5583, 0.7968, 0.8128], ["N", 0.1621, 0.3473, 0.9611], ["O", 0.3071, 0.5176, 0.6915], ["O", 0.3215, 0.8183, 0.9062], ["O", 0.4651, 0.5088, 0.6485], ["O", 0.9769, 0.3914, 0.8561], ["O", 0.9072, 0.7347, 0.7102], ["O", 0.6362, 0.7945, 0.9625], ["Zr", 0.7296, 0.7546, 0.6906], ["Zr", 0.1764, 0.5241, 0.9404], ["O", 0.5864, 0.9481, 0.9046], ["O", 0.2519, 0.329, 0.825], ["O", 0.6728, 0.3197, 0.6492], ["O", 0.3517, 0.3365, 0.7254], ["O", 0.0201, 0.1636, 0.8569], ["P", 0.0442, 0.5612, 0.7709], ["O", 0.8827, 0.5342, 0.7692], ["O", 0.7249, 0.6454, 0.7857], ["O", 0.6758, 0.836, 0.6485]]}, "definitions": "The barrier for holes is the channel's valence edge less the insulator's, and that for electrons is the insulator's conduction edge less the channel's. By our own rule, the glass's valence edge passes over one filled level for every 20 anions, which in oxides usually puts it 0.2 to 0.7 eV under the highest, and with nitrogen can put it further. Its conduction edge passes over up to as many empty levels that are spread over fewer than ten atoms.", "run_times": ["r²SCAN and HSE06 on the channel's crystal (8 atoms): 8 s on 16 vCPUs (Intel Xeon).", "melt, quench and vibrations of the glass with PET-MAD, 6 runs (101 atoms): 895 to 1,616 s each on 4 vCPUs (AMD EPYC, Intel Xeon).", "r²SCAN relaxation of the glass in the DFT code, 6 runs (101 atoms): 253 to 1,035 s each on 16 vCPUs (Intel Xeon).", "levels of the glass in the DFT code, once with HSE06 and twice with dielectric-dependent PBE0, 6 runs (101 atoms): 325 to 473 s each on 16 vCPUs (Intel Xeon).", "melt and quench of the insulator on the channel with PET-MAD, 10 runs (280 atoms): 1,413 to 1,715 s each on 16 vCPUs (AMD EPYC).", "r²SCAN relaxation of the stack in the DFT code, 10 runs (376 atoms): 266 to 658 s each on 16 vCPUs (Intel Xeon)."]}